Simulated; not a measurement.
{"formula": "TiNiSb", "space_group": "F-43m", "property": "relaxed structure and ground state", "method": {"name": "BEEF-vdW", "program": "VASP 6.6.1", "in_general": "The crystal is relaxed with density functional theory in VASP, a plane-wave PAW code, using BEEF-vdW, a nonlocal van der Waals functional that was trained on molecules, solids and surfaces, with spin. DFT starts from a learned potential's guess (PET-MAD or PET-OMat) where that lies near the starting structure, and from the starting structure too where the guess goes far. A few collinear magnetic orders are tried wherever a moment survives, and the relaxation keeps the starting symmetry unless such an order lowers it. All this is at 0 K, for perfectly ordered crystals, without zero-point energy, spin–orbit coupling or a Hubbard U. VASP gives the energies, forces and stresses, and our own optimiser moves the atoms and the cell, with the stress corrected for the finite cutoff."}, "structure": {"cell": {"a": 5.975}, "sites": [["Ti", "4a", 0, 0, 0], ["Ni", "4c", 0.25, 0.25, 0.25], ["Sb", "4b", 0.5, 0.5, 0.5]], "relaxed_in": "BEEF-vdW", "starting_structure": "a measured one from the Crystallography Open Database", "before_relaxation": {"space_group": "F-43m", "cell": {"a": 5.878}, "sites": [["Ti", "4a", 0, 0, 0], ["Ni", "4c", 0.25, 0.25, 0.25], ["Sb", "4b", 0.5, 0.5, 0.5]]}}, "values": {"volume_Å3_per_atom": 17.78, "density_g_per_cm3": 7.11, "formation_energy_eV_per_atom": -0.432, "band_gap_eV": 0.0, "magnetic_order": "none"}, "measured": ["Measured at an unlisted temperature: a = 5.878 Å (Acta Physica Polonica, A 44, 147, 1973; COD 1539550). The relaxed volume is 5.0% larger."], "notes_on_the_results": {"notes": ["Relaxed TiNiSb: space group F-43m, 3 atoms in the primitive cell, 17.78 Å³ per atom, 7.11 g/cm³", "Neighbours: Ti has 4 Ni at 2.59 Å and 6 Sb at 2.99 Å. Ni has 4 Sb at 2.59 Å and 4 Ti at 2.59 Å. Sb has 4 Ni at 2.59 Å and 6 Ti at 2.99 Å.", "Formation energy: −0.432 eV per atom, from hcp Ti (space group P6_3/mmc), ferromagnetic fcc Ni (space group Fm-3m) and rhombohedral Sb (space group R-3m).", "Magnetism: no moments.", "No state is clearly lower than this one, of those found from six collinear starts.", "Band gap (BEEF-vdW): none, so it is a metal. The density of states at the Fermi level, averaged over about 0.1 eV, is 1.16 per eV per atom."]}, "run_times": {"this_calculation": ["VASP, BEEF-vdW single point, 9 runs: from 16 s (3 atoms, 8×8×8 k-mesh, light settings) to 8.6 min (6 atoms, 1,372 k-points, spin-polarised) on 16 vCPUs, summing to 18 min.", "The learned potential PET-OMat, finite-difference Hessian to precondition DFT's relaxation, 3 runs (3 atoms): 9 to 12 s each on 4 vCPUs (AMD EPYC), summing to 31 s.", "VASP, BEEF-vdW relaxation, 4 runs (3 atoms, 3 steps): from 1.7 min (7×7×7 k-mesh, spin-polarised) to 3.0 min (14×14×14 k-mesh) on 16 vCPUs (AMD EPYC), summing to 9.3 min.", "VASP, BEEF-vdW single point with band energies (3 atoms, 9×9×9 k-mesh, bands at 83 k-points): 45 s on 16 vCPUs (AMD EPYC).", "Together these used 7.4 vCPU-hours."]}}